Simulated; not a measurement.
{"formula": "SnTaS2", "space_group": "P6_3/mmc", "property": "vacancy", "of": {"defect": "Sn vacancy", "charge": 0}, "method": {"name": "r²SCAN supercell, relaxed in a fixed cell", "program": "dft", "known_error": "In 25 pure metals the vacancy's energy was 0.3 eV from the measured one on average and up to 1.1 eV off; no alloy or metallic compound was checked, and of magnetic compounds only two oxides, whose O vacancies were 0.3 and 0.9 eV too high."}, "notes": ["It is in a supercell of 72 atoms that repeats every 10.0 Å.", "The values leave out spin–orbit coupling."], "caution": "Some of these results are doubtful; see the notes after them.", "values": {"formation_energy_with_its_atom_put_in_its_element_eV": 0.38, "the_same_with_no_atom_moved_eV": 0.41, "element_as": "grey Sn (space group Fd-3m)", "change_of_net_moment_muB": 0.0}, "structure": {"cell": {"a": 3.328, "c": 17.516}, "sites": [["Sn", "2a", 0, 0, 0], ["Ta", "2c", "1/3", "2/3", 0.25], ["S", "4e", 0, 0, 0.1615]], "relaxed_in": "r²SCAN", "starting_structure": "a measured one from the Crystallography Open Database"}, "ground_state": {"method": "r²SCAN", "program": "dft", "energy_above_hull_meV_per_atom": 2, "magnetic_order": "none"}, "notes_on_the_results": {"notes": ["The energy with no atom moved is rough, since it adds the gain by relaxing as found on the relaxation's coarser k-points.", "Relaxing moves the nearest atoms: 2 S by 0.03 Å inwards; 6 Sn by 0.03 Å inwards.", "The final run's finer k-points raised the vacancy's energy by 0.36 eV, which is included. A learned potential (PET-OMat) gave DFT its first guess, and found no other low minimum by pushing the atoms around this vacancy.", "The crystal lies above a mixture that has elemental Sn, so Sn's chemical potential in it may be above the element's, which would raise the energy by as much.", "The remaining notes are on the crystal's structure and ground state.", "Spin–orbit coupling takes the ground state's density of states at the Fermi level from 0.25 to 0.31 per eV per atom."]}, "run_times": {"this_property": ["The learned potential PET-OMat, relaxations of a supercell with a vacancy (71 atoms, 1 defect position): 37 s on 16 vCPUs (Intel Xeon).", "r²SCAN relaxation in a fixed cell, 2 runs (18 k-points, 4 steps): 30 s (71 atoms) and 33 s (72 atoms) on 16 vCPUs (AMD EPYC).", "r²SCAN single point, 4 runs (71 atoms): from 19 s (18 k-points) to 79 s (144 k-points) on 16 vCPUs (AMD EPYC), summing to 2.8 min.", "r²SCAN single point, 2 runs (8 atoms): 11 s (162 k-points) and 26 s (1,296 k-points) on 4 vCPUs (AMD EPYC).", "Together these used 74 vCPU-minutes.", "Its runs, timed or not, include those on the perfect crystal, but not any shared ones behind its element's energy."]}}